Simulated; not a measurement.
{"property": "adsorption energy", "adsorbate": "tBuOH", "adsorbate_name": "tert-butanol", "adsorbate_formula": "C4H10O", "surface": "bare Rh(111)", "series": ["Adsorption of water and the alcohols, ROH, on bare Rh(111), changing the group R", "Adsorption of tBuOH on the close-packed faces of bare metals, changing the metal"], "definition": "The energy of the slab with one adsorbate, less those of the relaxed clean slab and the free adsorbate, so that a negative one means binding. It has no zero-point, thermal or spin–orbit term.", "method": "Plane-wave PAW DFT, with a dipole correction and Gaussian smearing of 0.2 eV, extrapolated to none. r²SCAN+rVV10 relaxed the slabs at a cutoff of 570 eV with a shifted 2×2 mesh, and their energies are single points with a Γ-centred 3×3 mesh. rev-vdW-DF2 and vdW-DF2 each relaxed the lowest structure and its references again, with no search of its own (so a looser form may be lower in it) and with the slab scaled to its own lattice, at 510 eV (570 for vdW-DF2). The free adsorbate is in a box, at Γ with 0.01 eV of smearing, relaxed from a conformer that the learned potential OrbMol chose. The DFT code's cutoffs are the middle of a smooth edge, and its single points have its search for lower electronic states. The slab's runs have no spin, though r²SCAN+rVV10 would lower the clean one's free energy at this smearing by 0.10 eV by making it magnetic, which is probably an artefact.", "slab": "The slab was cut from the bulk crystal, with 4 atomic layers. The lowest 2 are held at the bulk's places. Its cell has 64 Rh, and one adsorbate on one side, which is 1.01 per nm².", "search": "The learned potential PET-MAD with D3 and another learned potential proposed poses from 240 starts and 48 further moves. DFT took a few steps in 10 trials, and went on to relax 4. The search was for the whole molecule, and didn't look for its reactions, whose products may lie much lower. Starts were put in contact, so a barrier may lie between the gas and a structure here.", "known_errors": "Against 16 measured energies of NH₃ and small organic molecules on Cu, Ag, Au and Pt, r²SCAN+rVV10 failed our check. It missed them by 0.22 eV on average (31% of their mean), always binding too strongly, and changes between like cases by 0.22 eV (42%). The other methods' errors in the energies were 11% in rev-vdW-DF2, 34% in vdW-DF2 and 55% in RPBE (4 cases). Against the RPA on its own structures, on Cu, Ru, Mo and TiN, r²SCAN+rVV10 bound molecules more strongly by 0.42 eV on average (44%, in 38 cases), and atoms and radicals by 0.45 eV (12%, in 17). rev-vdW-DF2 did so by 21% and 13%. In 70 random cases, two searches that were at least as thorough as this one differed by over 0.05 eV in five (by up to 1.2 eV, or about 50%), and in a sixth only one of them found a minimum with the molecule whole. So a lower structure is missed in a few per cent or more. In 25 cases, 1.3 to 2 times the area moved the energy by 0.02 eV on average (1%), and 0.19 at most. On ten metallic faces two more held layers moved CO's and O's energies by 0.06 eV on average (2%), and by 0.13 at most.", "adsorption_energy_eV": {"r²SCAN+rVV10": -1.05, "rev-vdW-DF2": -0.83, "vdW-DF2": -0.65}, "agreement": "The 3 functionals agree on the sign. They span 0.40 eV, or 38% of r²SCAN+rVV10's value.", "log10_of_the_desorption_rate_per_s": {"about": "Only an estimate, which takes the binding energy for the barrier. Its prefactor of 1e16 per second is assumed, and could be off by two or three powers of ten. Each 0.1 eV of error in the energy is about another, and r²SCAN+rVV10 mostly binds too strongly, so the true rate is probably higher, and may lie outside the range. A reaction may come first.", "150 °C": {"r²SCAN+rVV10": 3, "range_over_the_functionals": [3, 8]}, "300 °C": {"r²SCAN+rVV10": 7, "range_over_the_functionals": [7, 10]}}, "in_r²SCAN+rVV10": {"geometry": {"about": "A bond here is a distance within 0.4 Å of the sum of two covalent radii, or 0.3 Å with H.", "binding": "Its O is bonded to 1 Rh of the surface.", "bonds_to_the_surface": {"adsorbate O (which had bonds to 1 C and 1 H) to surface Rh": {"ang": [2.21], "bond_index_ICOBI": [0.21]}}, "height_of_its_lowest_O_over_the_outermost_Rh_ang": 2.27, "its_most_changed_bonds_free_and_adsorbed_ang": {"C–O": [[1.438, 1.472]], "C–C": [[1.525, 1.513], [1.525, 1.517], [1.519, 1.522]]}, "angles_free_and_adsorbed_deg": {"at its bonded O": [[107.7], [108.6]]}, "largest_move_in_the_slab_but_for_H_ang": {"Rh": 0.08}, "shortest_distance_to_its_periodic_images_ang": 6.42}, "parts_of_the_energy_eV": {"straining_the_slab": 0.04, "straining_the_adsorbate": 0.05, "between_its_periodic_images_without_the_slab": 0.0, "joining_the_two_in_those_shapes": -1.14}, "rVV10's_term_within_the_whole_eV": -0.46, "bader_charges_e": {"net_on_the_adsorbate's_atoms": 0.05, "at_its_closest_bonds_before_and_after": {"adsorbate O (which had bonds to 1 C and 1 H)": [-1.11, -1.09], "surface Rh": [-0.06, 0.12]}}, "dipole_of_the_free_adsorbate_debye": 1.57, "work_function_clean_and_covered_eV": [5.23, 4.01], "d_band_centre_of_the_clean_site_from_the_fermi_level_eV": {"Rh": -1.91}, "structure": {"about": "In Å, from the slab's nearest atom, with z along the outward normal.", "cell_ang": [[10.714, 0.0, 0.0], [-5.357, 9.279, 0.0], [0.0, 0.0, 27.0]], "adsorbate": ["C -0.09 0.13 4.58", "C 0.62 -0.31 3.31", "C 0.68 -1.81 3.20", "C 2.00 0.32 3.20", "O -0.22 0.15 2.20", "H 0.46 -0.20 5.46", "H -1.10 -0.29 4.62", "H -0.17 1.22 4.63", "H -0.33 -2.24 3.17", "H 1.21 -2.11 2.28", "H 1.22 -2.24 4.04", "H 2.51 -0.02 2.29", "H 1.95 1.41 3.18", "H 2.62 0.02 4.05", "H -0.36 1.11 2.29"], "nearest_atoms_of_the_slab": ["Rh 0.00 0.00 0.00", "Rh 2.69 0.01 -0.08", "Rh 1.34 -2.33 -0.08", "Rh -1.35 2.35 -0.09", "Rh 1.33 2.34 -0.09", "Rh -2.70 0.01 -0.08", "Rh -1.36 -2.33 -0.09", "Rh 4.02 -2.32 -0.08", "Rh 4.01 2.33 -0.08", "Rh -0.01 -4.64 -0.08", "Rh 5.35 0.01 -0.08", "Rh 2.67 -4.64 -0.08"]}}, "as_the_other_functionals_relaxed_it": {"rev-vdW-DF2": {"lattice_longer_by_percent": 0.6, "bond_from_its_O_to_Rh_ang": 2.24}, "vdW-DF2": {"lattice_longer_by_percent": 4.3, "bond_from_its_O_to_Rh_ang": 2.38}}, "orbital_levels_from_the_vacuum_eV": {"about": "An empty level within 1.2 eV of the vacuum is left out.", "r²SCAN+rVV10": {"free_adsorbate": {"highest_filled": -6.47}}}, "runs_below": "They are those on the slab with its adsorbate, and any that ran out of memory. The references' had like inputs, and are left out with their warnings. The first steps were stopped after six on purpose, which the DFT code can call a failure.", "run_times": ["relaxations with a learned potential, and not DFT (79 atoms): 26 s on one shared H100.", "search for poses with the learned potential PET-MAD-S 1.6.0 and D3 (79 atoms): 1,317 s on 16 vCPUs (AMD EPYC).", "r²SCAN+rVV10 first steps from several poses in the DFT code, 3 runs (79 atoms): 992 to 1,305 s each on 8 vCPUs (AMD EPYC, Intel Xeon).", "r²SCAN+rVV10 relaxation, 4 runs (79 atoms): 85 to 1,363 s each on 8 vCPUs (AMD EPYC, Intel Xeon).", "r²SCAN+rVV10 single point (79 atoms): 1,644 s on 8 vCPUs (Intel Xeon).", "rev-vdW-DF2 relaxation (79 atoms): 215 s on 8 vCPUs (AMD EPYC).", "rev-vdW-DF2 single point (79 atoms): 94 s on 8 vCPUs (AMD EPYC).", "vdW-DF2 relaxation (79 atoms): 513 s on 8 vCPUs (AMD EPYC).", "vdW-DF2 single point (79 atoms): 287 s on 8 vCPUs (Intel Xeon)."]}